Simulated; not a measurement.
{"formula": "Cs3ZnSn4", "space_group": "Pmmn", "property": "Mössbauer parameters", "of": {"nucleus": "119Sn"}, "method": {"name": "r²SCAN", "program": "dft", "known_error": "In our tests its isomer shifts missed 27 measured ones by 0.12 mm/s on average, and its splittings were typically a quarter off, and too large for tin(II)."}, "notes": ["The parameters are for atoms at rest. Velocities are for the γ ray of 23.87 keV. The splitting has the sign of eQVzz, for the excited level's tabulated quadrupole moment Q of −132 mb (Stone, IAEA, INDC(NDS)-0833, 2021). A site's number counts its element's sites in the structure's order.", "The isomer shift is against CaSnO₃ or SnO₂, from the density at the nucleus by a straight line that is fitted to the measured shifts of 27 sites. How well it ranks similar crystals hasn't been tested.", "Spin–orbit coupling is left out, which can move the gradients at and beside Sn. In our tests it moved some heavy elements' by next to nothing, and Bi's in Bi₂Se₃ by over half.", "Where the asymmetry is near 1, the signs and Vzz's axis say little."], "values": {"sites": {"Sn1": {"isomer_shift_mm_per_s": 2.31, "quadrupole_splitting_mm_per_s": 0.83, "Vzz_1e21_V_per_m2": 8.69, "asymmetry": 0.97}, "Sn2": {"isomer_shift_mm_per_s": 2.32, "quadrupole_splitting_mm_per_s": -0.63, "Vzz_1e21_V_per_m2": 7.2, "asymmetry": 0.6, "Vzz_axis": "at 61° to its shortest bond (to Zn)"}}, "mean_isomer_shift_mm_per_s": 2.32}, "structure": {"origin_choice": 2, "cell": {"a": 7.618, "b": 14.176, "c": 6.384}, "sites": [["Cs", "2a", 0.25, 0.25, 0.0537], ["Cs", "4e", 0.25, 0.0144, 0.6615], ["Zn", "2b", 0.25, 0.75, 0.8124], ["Sn", "4e", 0.25, 0.6365, 0.1569], ["Sn", "4f", 0.5469, 0.25, 0.5402]], "relaxed_in": "r²SCAN", "starting_structure": "a calculated one from the Alexandria database"}, "ground_state": {"method": "r²SCAN", "program": "dft", "energy_above_hull_meV_per_atom": 24, "magnetic_order": "none"}, "notes_on_the_results": {"notes": ["At Sn1 the asymmetry is so near 1 that the quadrupole splitting and Vzz have no sign.", "By Löwdin's projections, Sn1's valence shell holds 1.58 s and 2.79 p electrons, of which the p orbital along the axis of Vzz holds 0.84 electrons, and the two across it 0.98 each on average; Sn2's valence shell holds 1.56 s and 2.77 p electrons, of which the p orbital along the axis of Vzz holds 0.84 electrons, and the two across it 0.97 each on average. These counts move charge from anions to cations, so they compare only between sites with like neighbours, and to about 0.03 electron. In our tests an imbalance of under 0.2 electron followed the gradient poorly. In a few test crystals an s electron was worth about +3.6 mm/s of shift, and a p electron −0.4."]}, "run_times": {"this_property": ["r²SCAN single point with electric field gradients, 2 runs (16 atoms): 31 s (280 k-points) and 32 s (144 k-points) on 16 vCPUs (Intel Xeon).", "r²SCAN single point (16 atoms, 144 k-points): 31 s on 16 vCPUs (Intel Xeon).", "Together these used 25 vCPU-minutes."]}}